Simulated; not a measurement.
{"material": "MoSeS on Mo₀.₇₅W₀.₂₅S₂", "family": "stacked monolayers of transition-metal dichalcogenides", "design": {"first": "Mo0.75W0.25S2", "second": "MoSeS"}, "what": "The band offsets of one monolayer on another. The barrier for an electron is the second sheet's conduction edge less the first's, and for a hole the first's valence edge less the second's. Where a sheet's two faces are of different elements, the one named last faces the other sheet. A polar sheet's free structure may be given either way up. No sheet's stability was tested. Structures are Cartesian, in Å.", "method": "Each free sheet is relaxed in r²SCAN+rVV10 within its structure type, after a rough relaxation in PBEsol. Its band edges against the vacuum are HSE06's, with r²SCAN's shift by spin–orbit coupling. A slightly strained common cell, relaxed in r²SCAN+rVV10, adds the dipole that joining makes. It stands for a twisted or incommensurate stack, on which the spacing and binding depend. The sheets' mixing of states and screening of each other are left out, as are excitons, and an alloy is one ordered cell. All is in VASP, without spin polarisation.", "check_against_measurements": {"summary": "Five measured barriers for electrons, all between dichalcogenides of Mo, W or Pt, were missed by 0.07 eV on average, and the difference between two that share a sheet by 0.13 eV, against 0.29 for predicting no change. Three are differences of excitons' energies that neglect their binding, so are probably too small (Baranowski 2017, Catanzaro 2023, Zhao 2024), one is converted from a valence offset (Li 2021, with Goryca 2019's gaps), and the only one from tunnelling spectra was missed by 0.26 eV (Zhang 2025). No polar sheet, no sheet of Zr, Hf or Pd, and no gap or binding energy was checked.", "properties": {"barrier for electrons": {"bar": "missed, with only five measured junctions and four independent changes, where it asks for six of each (their error in a change was 0.13 eV, against 0.29 for predicting none)", "least_change_taken_as_resolved": "0.3 eV"}}, "failed": {"barrier for holes": "an error in a change of 1.12 eV, against a bar of 0.35 and 1.07 for predicting no change, mostly through three doubtful measurements among nine"}}, "caution": "Some of these results are doubtful; see the notes after them.", "first": {"name": "Mo0.75W0.25S2", "formula": "Mo3WS8", "structure_type": "trigonal prisms, with the metals ordered in a 2×2 cell", "edges_against_the_facing_vacuum_eV": {"r2SCAN": {"valence": -6.063, "conduction": -4.268}, "HSE06": {"valence": -6.303, "conduction": -4.122}, "HSE06_with_spin_orbit_shift": {"valence": -6.196, "conduction": -4.132}}, "edges_in_this_cell's_zone": ["K", "K"], "gap_eV": 2.064, "least_direct_gap_eV": 2.064, "vacuum_rise_from_far_to_facing_side_eV": 0.0, "before_relaxing": {"symbols": ["S", "Mo", "S", "S", "Mo", "S", "S", "Mo", "S", "S", "W", "S"], "cell": [[6.3142, 0.0, 0.0], [-3.1571, 5.468258, 0.0], [0.0, 0.0, 17.153204]], "positions": [[-0.0, 1.822753, 7.0], [0.0, 0.0, 8.576602], [-0.0, 1.822753, 10.153204], [-1.57855, 4.556881, 7.0], [-1.57855, 2.734129, 8.576602], [-1.57855, 4.556881, 10.153204], [3.1571, 1.822753, 7.0], [3.1571, 0.0, 8.576602], [3.1571, 1.822753, 10.153204], [1.57855, 4.556881, 7.0], [1.57855, 2.734129, 8.576602], [1.57855, 4.556881, 10.153204]]}, "relaxed": {"symbols": ["S", "Mo", "S", "S", "Mo", "S", "S", "Mo", "S", "S", "W", "S"], "cell": [[6.349669, 0.0, 0.0], [-3.174834, 5.498974, 0.0], [0.0, 0.0, 17.115936]], "positions": [[0.002438, 1.834399, 7.001207], [-3.170105, 5.496244, 8.557968], [0.002438, 1.834399, 10.114729], [-1.587417, 4.582479, 7.0], [-1.587417, 2.754948, 8.557968], [-1.587417, 4.582479, 10.115936], [3.172396, 1.834399, 7.001207], [-0.00473, 5.496244, 8.557968], [3.172396, 1.834399, 10.114729], [1.587417, 4.579663, 7.001207], [1.587417, 2.749487, 8.557968], [1.587417, 4.579663, 10.114729]]}}, "second": {"name": "MoSeS", "formula": "MoSeS", "structure_type": "trigonal prisms, like MoS₂", "edges_against_the_facing_vacuum_eV": {"r2SCAN": {"valence": -6.197, "conduction": -4.538}, "HSE06": {"valence": -6.444, "conduction": -4.41}, "HSE06_with_spin_orbit_shift": {"valence": -6.354, "conduction": -4.416}}, "edges_in_this_cell's_zone": ["K", "K"], "gap_eV": 1.938, "least_direct_gap_eV": 1.938, "vacuum_rise_from_far_to_facing_side_eV": 0.748, "before_relaxing": {"symbols": ["S", "Mo", "Se"], "cell": [[3.1571, 0.0, 0.0], [-1.57855, 2.734129, 0.0], [0.0, 0.0, 17.374148]], "positions": [[-0.0, 1.822753, 7.0], [0.0, 0.0, 8.576602], [-0.0, 1.822753, 10.374148]]}, "relaxed": {"symbols": ["S", "Mo", "Se"], "cell": [[3.239897, 0.0, 0.0], [-1.619949, 2.805833, 0.0], [0.0, 0.0, 17.215508]], "positions": [[-0.0, 1.870555, 7.0], [-0.0, 0.0, 8.522285], [-0.0, 1.870555, 10.215508]]}}, "alignment": "type II, with electrons in MoSeS and holes in Mo₀.₇₅W₀.₂₅S₂, 1.81 eV apart", "barriers_from_first_into_second_eV": {"electron": -0.257, "hole": 0.131}, "stack": {"principal_strains": [[0.0011, 0.0011], [-0.001, -0.001]], "spacing_A": 3.388, "rigid_binding_meV_per_A2": 17.6, "rise_of_second_sheet_by_the_dipole_eV": 0.027, "before_relaxing": {"symbols": ["S", "Mo", "S", "S", "Mo", "S", "S", "Mo", "S", "S", "W", "S", "S", "Mo", "S", "S", "Mo", "S", "S", "Mo", "S", "S", "W", "S", "S", "Mo", "S", "S", "Mo", "S", "S", "Mo", "S", "S", "W", "S", "S", "Mo", "S", "S", "Mo", "S", "S", "Mo", "S", "S", "W", "S", "S", "Mo", "S", "S", "Mo", "S", "S", "Mo", "S", "S", "W", "S", "S", "Mo", "S", "S", "Mo", "S", "S", "Mo", "S", "S", "W", "S", "S", "Mo", "S", "S", "Mo", "S", "S", "Mo", "S", "S", "W", "S", "S", "Mo", "Se", "S", "Mo", "Se", "S", "Mo", "Se", "S", "Mo", "Se", "S", "Mo", "Se", "S", "Mo", "Se", "S", "Mo", "Se", "S", "Mo", "Se", "S", "Mo", "Se", "S", "Mo", "Se", "S", "Mo", "Se", "S", "Mo", "Se", "S", "Mo", "Se", "S", "Mo", "Se", "S", "Mo", "Se", "S", "Mo", "Se", "S", "Mo", "Se", "S", "Mo", "Se", "S", "Mo", "Se", "S", "Mo", "Se", "S", "Mo", "Se", "S", "Mo", "Se", "S", "Mo", "Se", "S", "Mo", "Se", "S", "Mo", "Se", "S", "Mo", "Se", "S", "Mo", "Se"], "cell": [[16.81733, 0.0, 0.0], [8.408665, 14.564236, 0.0], [0.0, 0.0, 23.733444]], "positions": [[15.61517, 11.093898, 7.001207], [20.415676, 10.401993, 8.557968], [15.61517, 11.093898, 10.114729], [18.619187, 10.056258, 7.0], [17.421527, 11.439196, 8.557968], [18.619187, 10.056258, 10.115936], [13.216384, 9.016489, 7.001207], [18.020358, 8.327587, 8.557968], [13.216384, 9.016489, 10.114729], [16.214866, 7.977784, 7.001207], [15.015473, 9.362724, 8.557968], [16.214866, 7.977784, 10.114729], [21.621359, 9.013293, 7.001207], [9.604535, 8.321387, 8.557968], [21.621359, 9.013293, 10.114729], [7.808046, 7.975653, 7.0], [6.610387, 9.358591, 8.557968], [7.808046, 7.975653, 10.115936], [19.222573, 6.935884, 7.001207], [7.209218, 6.246981, 8.557968], [19.222573, 6.935884, 10.114729], [5.403726, 5.897179, 7.001207], [4.204333, 7.282118, 8.557968], [5.403726, 5.897179, 10.114729], [10.810218, 6.932688, 7.001207], [15.610724, 6.240782, 8.557968], [10.810218, 6.932688, 10.114729], [13.814236, 5.895048, 7.0], [12.616576, 7.277986, 8.557968], [13.814236, 5.895048, 10.115936], [8.411433, 4.855278, 7.001207], [13.215407, 4.166376, 8.557968], [8.411433, 4.855278, 10.114729], [11.409915, 3.816574, 7.001207], [10.210522, 5.201513, 8.557968], [11.409915, 3.816574, 10.114729], [16.816407, 4.852083, 7.001207], [4.799584, 4.160177, 8.557968], [16.816407, 4.852083, 10.114729], [3.003095, 3.814442, 7.0], [18.622765, 5.19738, 8.557968], [3.003095, 3.814442, 10.115936], [14.417622, 2.774673, 7.001207], [2.404266, 2.085771, 8.557968], [14.417622, 2.774673, 10.114729], [17.416104, 1.735969, 7.001207], [16.216711, 3.120908, 8.557968], [17.416104, 1.735969, 10.114729], [6.005267, 2.771477, 7.001207], [10.805773, 2.079572, 8.557968], [6.005267, 2.771477, 10.114729], [9.009284, 1.733837, 7.0], [7.811625, 3.116775, 8.557968], [9.009284, 1.733837, 10.115936], [3.606481, 0.694068, 7.001207], [8.410455, 0.005166, 8.557968], [3.606481, 0.694068, 10.114729], [15.013628, 14.2196, 7.001207], [5.405571, 1.040303, 8.557968], [15.013628, 14.2196, 10.114729], [12.011456, 0.690872, 7.001207], [25.220627, 14.563203, 8.557968], [12.011456, 0.690872, 10.114729], [23.424138, 14.217468, 7.0], [13.817814, 1.03617, 8.557968], [23.424138, 14.217468, 10.115936], [18.021335, 13.177699, 7.001207], [22.825309, 12.488797, 8.557968], [18.021335, 13.177699, 10.114729], [21.019818, 12.138994, 7.001207], [19.820425, 13.523934, 8.557968], [21.019818, 12.138994, 10.114729], [9.60898, 13.174503, 7.001207], [14.409486, 12.482598, 8.557968], [9.60898, 13.174503, 10.114729], [12.612998, 12.136863, 7.0], [11.415338, 13.519801, 8.557968], [12.612998, 12.136863, 10.115936], [7.210195, 11.097094, 7.001207], [12.014169, 10.408192, 8.557968], [7.210195, 11.097094, 10.114729], [10.208677, 10.058389, 7.001207], [9.009284, 11.443329, 8.557968], [10.208677, 10.058389, 10.114729], [21.79881, 11.49774, 13.517936], [22.733106, 13.115988, 15.040221], [21.79881, 11.49774, 16.733444], [18.995922, 9.879491, 13.517936], [19.930218, 11.497739, 15.040221], [18.995922, 9.879491, 16.733444], [18.995922, 6.642994, 13.517936], [19.930218, 8.261242, 15.040221], [18.995922, 6.642994, 16.733444], [16.193033, 11.49774, 13.517936], [17.12733, 13.115988, 15.040221], [16.193033, 11.49774, 16.733444], [16.193033, 8.261243, 13.517936], [17.12733, 9.879491, 15.040221], [16.193033, 8.261243, 16.733444], [16.193033, 5.024746, 13.517936], [17.12733, 6.642994, 15.040221], [16.193033, 5.024746, 16.733444], [16.193033, 1.788249, 13.517936], [17.12733, 3.406497, 15.040221], [16.193033, 1.788249, 16.733444], [13.390145, 9.879491, 13.517936], [14.324441, 11.497739, 15.040221], [13.390145, 9.879491, 16.733444], [13.390145, 6.642994, 13.517936], [14.324441, 8.261242, 15.040221], [13.390145, 6.642994, 16.733444], [13.390145, 3.406497, 13.517936], [14.324441, 5.024745, 15.040221], [13.390145, 3.406497, 16.733444], [13.390145, 0.17, 13.517936], [14.324441, 1.788248, 15.040221], [13.390145, 0.17, 16.733444], [10.587257, 11.49774, 13.517936], [11.521553, 13.115988, 15.040221], [10.587257, 11.49774, 16.733444], [10.587257, 8.261243, 13.517936], [11.521553, 9.879491, 15.040221], [10.587257, 8.261243, 16.733444], [10.587257, 5.024746, 13.517936], [11.521553, 6.642994, 15.040221], [10.587257, 5.024746, 16.733444], [10.587257, 1.788249, 13.517936], [11.521553, 3.406497, 15.040221], [10.587257, 1.788249, 16.733444], [18.995922, 13.115988, 13.517936], [11.521553, 0.17, 15.040221], [18.995922, 13.115988, 16.733444], [7.784369, 9.879491, 13.517936], [8.718665, 11.497739, 15.040221], [7.784369, 9.879491, 16.733444], [7.784369, 6.642994, 13.517936], [8.718665, 8.261242, 15.040221], [7.784369, 6.642994, 16.733444], [7.784369, 3.406497, 13.517936], [8.718665, 5.024745, 15.040221], [7.784369, 3.406497, 16.733444], [7.784369, 0.17, 13.517936], [8.718665, 1.788248, 15.040221], [7.784369, 0.17, 16.733444], [4.98148, 8.261243, 13.517936], [5.915777, 9.879491, 15.040221], [4.98148, 8.261243, 16.733444], [4.98148, 5.024746, 13.517936], [5.915777, 6.642994, 15.040221], [4.98148, 5.024746, 16.733444], [4.98148, 1.788249, 13.517936], [5.915777, 3.406497, 15.040221], [4.98148, 1.788249, 16.733444], [13.390145, 13.115988, 13.517936], [5.915777, 0.17, 15.040221], [13.390145, 13.115988, 16.733444], [2.178592, 3.406497, 13.517936], [3.112888, 5.024745, 15.040221], [2.178592, 3.406497, 16.733444], [2.178592, 0.17, 13.517936], [3.112888, 1.788248, 15.040221], [2.178592, 0.17, 16.733444], [7.784369, 13.115988, 13.517936], [0.31, 0.17, 15.040221], [7.784369, 13.115988, 16.733444]]}, "relaxed": {"symbols": ["S", "Mo", "S", "S", "Mo", "S", "S", "Mo", "S", "S", "W", "S", "S", "Mo", "S", "S", "Mo", "S", "S", "Mo", "S", "S", "W", "S", "S", "Mo", "S", "S", "Mo", "S", "S", "Mo", "S", "S", "W", "S", "S", "Mo", "S", "S", "Mo", "S", "S", "Mo", "S", "S", "W", "S", "S", "Mo", "S", "S", "Mo", "S", "S", "Mo", "S", "S", "W", "S", "S", "Mo", "S", "S", "Mo", "S", "S", "Mo", "S", "S", "W", "S", "S", "Mo", "S", "S", "Mo", "S", "S", "Mo", "S", "S", "W", "S", "S", "Mo", "Se", "S", "Mo", "Se", "S", "Mo", "Se", "S", "Mo", "Se", "S", "Mo", "Se", "S", "Mo", "Se", "S", "Mo", "Se", "S", "Mo", "Se", "S", "Mo", "Se", "S", "Mo", "Se", "S", "Mo", "Se", "S", "Mo", "Se", "S", "Mo", "Se", "S", "Mo", "Se", "S", "Mo", "Se", "S", "Mo", "Se", "S", "Mo", "Se", "S", "Mo", "Se", "S", "Mo", "Se", "S", "Mo", "Se", "S", "Mo", "Se", "S", "Mo", "Se", "S", "Mo", "Se", "S", "Mo", "Se", "S", "Mo", "Se", "S", "Mo", "Se", "S", "Mo", "Se"], "cell": [[16.81733, 0.0, 0.0], [8.408665, 14.564236, 0.0], [0.0, 0.0, 23.719627]], "positions": [[15.615744, 11.093521, 7.001663], [20.415088, 10.402705, 8.556041], [15.613003, 11.091979, 10.110167], [18.618611, 10.055752, 7.0], [17.420534, 11.439293, 8.555819], [18.61656, 10.056917, 10.109287], [13.216606, 9.015963, 7.001767], [18.020281, 8.327854, 8.554712], [13.215764, 9.01243, 10.111488], [16.214764, 7.978345, 7.001482], [15.014629, 9.362228, 8.556341], [16.214892, 7.976334, 10.107211], [21.621541, 9.012675, 7.00174], [9.604698, 8.321243, 8.55798], [21.620804, 9.015888, 10.110824], [7.807957, 7.976464, 7.000681], [6.610856, 9.35935, 8.55745], [7.808225, 7.977131, 10.115648], [19.223118, 6.936324, 7.001395], [7.210032, 6.247856, 8.557559], [19.224334, 6.938118, 10.107677], [5.40315, 5.897447, 7.001882], [4.205077, 7.283007, 8.556914], [5.405271, 5.899895, 10.112679], [10.810837, 6.933013, 7.002033], [15.610949, 6.239769, 8.555575], [10.811259, 6.930791, 10.11462], [13.813602, 5.895227, 7.000306], [12.616813, 7.276844, 8.556908], [13.815052, 5.892209, 10.112808], [8.411359, 4.855262, 7.002276], [13.215861, 4.165248, 8.557229], [8.41192, 4.855626, 10.1166], [11.410798, 3.816489, 7.002197], [10.211254, 5.20081, 8.558595], [11.410928, 3.814775, 10.115468], [16.816484, 4.85211, 7.001638], [4.800332, 4.160829, 8.557113], [16.819371, 4.851516, 10.110435], [3.003845, 3.81416, 7.000408], [18.62383, 5.197272, 8.555716], [3.006694, 3.815876, 10.113157], [14.417255, 2.773849, 7.002018], [2.40492, 2.086075, 8.557622], [14.418394, 2.773064, 10.113903], [17.416127, 1.735232, 7.001984], [16.216985, 3.119952, 8.557635], [17.418591, 1.73551, 10.113822], [6.004785, 2.771072, 7.002311], [10.805377, 2.079386, 8.558003], [6.006196, 2.772635, 10.115028], [9.009392, 1.733102, 7.000736], [7.811793, 3.117004, 8.558092], [9.008418, 1.733641, 10.117109], [3.606445, 0.694776, 7.002251], [8.409483, 0.005476, 8.557547], [3.607553, 0.69505, 10.114991], [15.01387, 14.220032, 7.002053], [5.405411, 1.040346, 8.55859], [15.012859, 14.219582, 10.114474], [12.011091, 0.691542, 7.002168], [25.22076, 14.563006, 8.558363], [12.009843, 0.691903, 10.115154], [23.424752, 14.217862, 7.000708], [13.817673, 1.035564, 8.557923], [23.424123, 14.218414, 10.11622], [18.020718, 13.178007, 7.001777], [22.825207, 12.489294, 8.557898], [18.017401, 13.178375, 10.112523], [21.019927, 12.13892, 7.001962], [19.819454, 13.524634, 8.557869], [21.017335, 12.140684, 10.113207], [9.608417, 13.174517, 7.002249], [14.408403, 12.482453, 8.557261], [9.608662, 13.174783, 10.115579], [12.612939, 12.136849, 7.000882], [11.41525, 13.519748, 8.558436], [12.612104, 12.135214, 10.116042], [7.210842, 11.096926, 7.002309], [12.013775, 10.407797, 8.55776], [7.209547, 11.09834, 10.114473], [10.208065, 10.058044, 7.002236], [9.009667, 11.443533, 8.559034], [10.207846, 10.056665, 10.114985], [21.800813, 11.4958, 13.501391], [22.733541, 13.116039, 15.023836], [21.798754, 11.497956, 16.71922], [18.998173, 9.878578, 13.505928], [19.931234, 11.497791, 15.025231], [18.995852, 9.879693, 16.719571], [18.994751, 6.641137, 13.506274], [19.930469, 8.260511, 15.026011], [18.995861, 6.643271, 16.7196], [16.195932, 11.499774, 13.503822], [17.128376, 13.116484, 15.024883], [16.193033, 11.497916, 16.719412], [16.192887, 8.26319, 13.50678], [17.127822, 9.879927, 15.026149], [16.193029, 8.261491, 16.719627], [16.189742, 5.02555, 13.504228], [17.126675, 6.642919, 15.026187], [16.193028, 5.025037, 16.719433], [16.190689, 1.78834, 13.499991], [17.126462, 3.406201, 15.024794], [16.193029, 1.788518, 16.719068], [13.390923, 9.882337, 13.502386], [14.324773, 11.498441, 15.024793], [13.390128, 9.879705, 16.71928], [13.388303, 6.645408, 13.502389], [14.323759, 8.262058, 15.025556], [13.390161, 6.643274, 16.71932], [13.387845, 3.407848, 13.500017], [14.323281, 5.025327, 15.02512], [13.390147, 3.406783, 16.719137], [13.390351, 0.169902, 13.499022], [14.324016, 1.78861, 15.024024], [13.390132, 0.170234, 16.719041], [10.587887, 11.498419, 13.49883], [11.521558, 13.116078, 15.023551], [10.587237, 11.497974, 16.718963], [10.586948, 8.261809, 13.499471], [11.521102, 9.879983, 15.024016], [10.587225, 8.261526, 16.719079], [10.586202, 5.025138, 13.498387], [11.520596, 6.643526, 15.024421], [10.587228, 5.025014, 16.719057], [10.587783, 1.7888, 13.498064], [11.521091, 3.406953, 15.024136], [10.587216, 1.788493, 16.71902], [18.998834, 13.116242, 13.501292], [11.522193, 0.170467, 15.02423], [18.995888, 13.116182, 16.719249], [7.785241, 9.87753, 13.499368], [8.718641, 11.49764, 15.023413], [7.784291, 9.879736, 16.719029], [7.784313, 6.640659, 13.499144], [8.71826, 8.260894, 15.023957], [7.784294, 6.643259, 16.719089], [7.784621, 3.40537, 13.498082], [8.718254, 5.024327, 15.02407], [7.784298, 3.406745, 16.719037], [7.786676, 0.170935, 13.499336], [8.719069, 1.788266, 15.024115], [7.784331, 0.170181, 16.719102], [4.982325, 8.257552, 13.503052], [5.916147, 9.878869, 15.024466], [4.981367, 8.261512, 16.719352], [4.980675, 5.021703, 13.501444], [5.915652, 6.64176, 15.024815], [4.981386, 5.024994, 16.719256], [4.981556, 1.787493, 13.49905], [5.915729, 3.405515, 15.024268], [4.98142, 1.788479, 16.719051], [13.391835, 13.117694, 13.499825], [5.916265, 0.169932, 15.024051], [13.390114, 13.116198, 16.719087], [2.176108, 3.405255, 13.502017], [3.112454, 5.023571, 15.025402], [2.178535, 3.406777, 16.719265], [2.177972, 0.169925, 13.498973], [3.11261, 1.78754, 15.024023], [2.178545, 0.170242, 16.718989], [7.784516, 13.115224, 13.498599], [0.309755, 0.169869, 15.023468], [7.784329, 13.116243, 16.718942]]}}, "notes_on_the_results": {"warnings": ["One barrier is too near zero for this method to settle the type of alignment."]}, "run_times": ["r²SCAN+rVV10 relaxation of a free sheet in VASP, on 5×5 k-points (12 atoms): 1,232 s on 16 vCPUs (AMD EPYC).", "r²SCAN and HSE06 bands of a free sheet in VASP, on 6×6 k-points (12 atoms): 206 s on 60 vCPUs (Intel Xeon).", "r²SCAN bands of a free sheet with spin–orbit coupling in VASP, on 6×6 k-points (12 atoms): 203 s on 60 vCPUs (Intel Xeon).", "r²SCAN+rVV10 relaxation of a free sheet in VASP, on 10×10 k-points (3 atoms): 259 s on 16 vCPUs (AMD EPYC).", "r²SCAN and HSE06 bands of a free sheet in VASP, on 18×18 k-points (3 atoms): 279 s on 16 vCPUs (Intel Xeon).", "r²SCAN bands of a free sheet with spin–orbit coupling in VASP, on 36×36 k-points (3 atoms): 435 s on 16 vCPUs (Intel Xeon).", "r²SCAN+rVV10 search for the stack's spacing in VASP, on 2×2 k-points (165 atoms): 3,235 s on 60 vCPUs (Intel Xeon).", "r²SCAN+rVV10 relaxation of the stack in VASP, on 2×2 k-points (165 atoms): 5,340 s on 60 vCPUs (Intel Xeon).", "r²SCAN+rVV10 energy and dipole of the stack in VASP, on 2×2 k-points (165 atoms): 3,041 s on 60 vCPUs (Intel Xeon).", "r²SCAN+rVV10 energy and dipole of the stack's lower sheet in VASP, on 2×2 k-points (84 atoms): 3,196 s on 60 vCPUs (AMD EPYC).", "r²SCAN+rVV10 energy and dipole of the stack's upper sheet in VASP, on 2×2 k-points (81 atoms): 1,967 s on 60 vCPUs (AMD EPYC)."]}